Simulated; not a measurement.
{"formula": "CaYAlO4", "space_group": "I4mm", "property": "orbital make-up of the electronic states", "method": {"name": "r²SCAN, with Löwdin's projections of the states", "program": "our DFT code", "known_error": "In our tests on 61 crystals, our DFT code and VASP agreed within 0.05 eV on a centre and 1 point on a share nine times in ten, but another choice of orbitals often changes a share by 10 to 60% of itself, and typically moves a centre by 0.1 eV, or by 0.3 for an early metal's d and 0.7 for a metal's p."}, "notes": ["Our DFT code projects the states on free atoms' orbitals, made orthogonal by Löwdin's method, and our own script averages over energy, so counts and shares are approximate.", "A shell's centre is the mean energy of the middle 80% of its filled states, over all its element's atoms, and its marks are the means around their 10% and 90% points. Its count includes its share of the bonds, so a formally empty shell has one too.", "What a shell has below the lowest energy that is counted, as in the 2s bands of N, O and F, is left out, so its count can be short.", "Energies are from the valence-band top, and states are counted down to −12 eV. A shell may have gaps between its marks, so its centre is a mean and needn't be a level. Weight in a distant band can pull a mark far out, and the centre too.", "The shares of the highest filled and the lowest empty state are means over any states that are degenerate with them. Those within 0.3 eV can differ, since a flatter band nearby can outweigh that state.", "The rest of the states lies in shells that aren't named, such as most elements' outer s, or in no orbital, as between the atoms. Most metals' empty p shells aren't projected on, so their neighbours' counts and shares take in part of that weight.", "The empty d shell of Ca is projected on for the shares, and not for the counts.", "The d shells of Ca and Y are wide enough to take in part of the neighbours' states, so their weight in the filled states can be too high.", "The remaining notes are on the crystal's structure and ground state.", "The gap in r²SCAN is typically 20 to 30% too narrow, by our tests."], "values": {"filled_shells": {"Y 4d": {"electrons_per_atom": 1.2, "centre_eV": -2.49, "lower_mark_eV": -4.5, "upper_mark_eV": -1.0}, "Al 3p": {"electrons_per_atom": 0.7, "centre_eV": -3.94, "lower_mark_eV": -5.6, "upper_mark_eV": -2.0}, "O 2p": {"electrons_per_atom": 5.2, "centre_eV": -2.13, "lower_mark_eV": -4.6, "upper_mark_eV": -0.6}}, "shares_within_0.3_eV_of_the_valence_band_top_percent": {"O 2p": 95, "Y 4d": 3, "Ca 3d": 1, "the rest": 1}, "shares_within_0.3_eV_of_the_conduction_band_bottom_percent": {"Y 4d": 61, "Ca 3d": 29, "O 2p": 5, "the rest": 5}, "shares_of_the_highest_filled_state_percent": {"O 2p": 95, "Y 4d": 4, "Ca 3d": 1, "the rest": 1}, "shares_of_the_lowest_empty_state_percent": {"Y 4d": 60, "Ca 3d": 31, "O 2p": 3, "the rest": 6}}, "structure": {"cell": {"a": 3.639, "c": 11.803}, "sites": [["Ca", "2a", 0, 0, 0], ["Y", "2a", 0, 0, 0.2847], ["Al", "2a", 0, 0, 0.6378], ["O", "2a", 0, 0, 0.4735], ["O", "2a", 0, 0, 0.8108], ["O", "4b", 0, 0.5, 0.1487]], "relaxed_in": "r²SCAN", "starting_structure": "a calculated one from the Materials Project"}, "ground_state": {"method": "r²SCAN", "program": "our DFT code", "energy_above_hull_meV_per_atom": 16, "magnetic_order": "none"}, "run_times": {"this_property": ["Our DFT code, r²SCAN single point with density of states, 2 runs (7 atoms, 7×7×7 k-mesh, 16×16×16 k-mesh for the density of states): 9 to 10 s each on 16 vCPUs (AMD EPYC).", "Of these, the runs added for the analysis of the shells (methods run: r²SCAN) used 2.7 vCPU-minutes.", "Of these, the runs added for the analysis of the band edges (methods run: r²SCAN) used 2.4 vCPU-minutes.", "A calculation may also rest on runs that weren't added for it."]}}